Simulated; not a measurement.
{"formula": "Rb2LaAcSe4", "space_group": "P2/m", "property": "effective masses", "method": {"name": "r²SCAN+rVV10 without spin–orbit coupling or phonons, as the bare bands' conductivity masses, averaged over each edge's carriers at 300 K", "program": "The DFT code and BoltzTraP2 26.3.1", "known_error": "In our tests against HSE06 with spin–orbit coupling, r²SCAN's mean masses were 8% off for the electrons of 12 semiconductors and 13% off for the holes of nine, which were mostly too light."}, "notes": ["A carrier's mass is the harmonic mean over directions.", "The distance to the next band is the least at one k-point, among the states within 0.1 eV of the edge.", "Spin–orbit coupling on its heavy atoms can change the masses markedly.", "Coordinates of k are in the reciprocal axes of the conventional cell.", "The remaining notes are on the crystal's structure and ground state.", "The gap in r²SCAN+rVV10 is typically 20 to 30% too narrow, by our tests.", "With spin–orbit coupling a gap in r²SCAN+rVV10 is usually too narrow, so it needn't be nearer the real one than the gap without."], "values": {"electron_mass_mₑ": 0.65, "electron_masses_by_direction_mₑ": {"at 20° from a": 0.6, "along b": 0.66, "at 20° from the normal to the ab plane": 0.72}, "electron_density_of_states_mass_mₑ": 1.0, "effective_density_of_conduction_states_at_300_K_per_cm3": 2.6e+19, "conduction_bottom_at": "zone-boundary point k = (0.5, 0.5, −0.5)", "distance_to_the_next_conduction_band_eV": 0.03, "hole_mass_mₑ": 1.3, "hole_masses_by_direction_mₑ": {"along a": 1.0, "along b": 1.0, "normal to the ab plane": 3.5}, "hole_density_of_states_mass_mₑ": 2.3, "effective_density_of_valence_states_at_300_K_per_cm3": 8.6e+19, "valence_top_at": "Γ", "distance_to_the_next_valence_band_eV": 0.0}, "structure": {"cell": {"a": 7.814, "b": 4.51, "c": 8.315, "beta": 108.24}, "sites": [["Rb", "1a", 0, 0, 0], ["Rb", "1e", 0.5, 0.5, 0], ["La", "1f", 0, 0.5, 0.5], ["Ac", "1g", 0.5, 0, 0.5], ["Se", "2m", 0.2288, 0, 0.706], ["Se", "2n", 0.2567, 0.5, 0.2904]], "relaxed_in": "r²SCAN+rVV10", "starting_structure": "a calculated one from the Alexandria database"}, "ground_state": {"method": "r²SCAN+rVV10", "program": "dft", "energy_above_hull_meV_per_atom": 3, "magnetic_order": "none"}, "notes_on_the_results": {"notes": ["Two bands meet at the valence top, to within 5 meV."]}, "run_times": {"this_property": ["r²SCAN+rVV10 single point with band energies, 6 runs (8 atoms, 32 k-points): from 10 s (bands at 60 k-points) to 34 s (bands at 320 k-points) on 16 vCPUs, summing to 2.2 min.", "BoltzTraP2, band interpolation and Boltzmann transport (8 atoms, 7 bands, 637 irreducible k-points): 32 s on 4 vCPUs (Intel Xeon).", "Together these used 37 vCPU-minutes."]}}